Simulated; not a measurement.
{"formula": "YCu2Ge2", "space_group": "P4/nmm", "property": "plasma frequency and Fermi velocity", "method": {"name": "r²SCAN", "program": "The DFT code and BoltzTraP2 26.3.1", "known_error": "In our tests on 28 metals, its plasma frequencies missed the measured ones by 13% in the median and were mostly too high, most of all in the magnets Fe and FeSn, at 1.7 and 2.6 times the measured."}, "notes": ["BoltzTraP2 interpolated the bands from 5244 irreducible k-points. The sums over the Fermi surface are at 300 K, without spin–orbit coupling. The plasma frequency is Drude's, unscreened. All electrons are taken to have one mean free path λ, which isn't calculated. Correlations that make electrons heavier are left out."], "caution": "The crystal's structure or ground state is in some doubt; see the notes after the results.", "values": {"plasma_frequency_eV": 4.9, "rms_fermi_velocity_1e5_m_per_s": 6.71, "resistivity_times_mean_free_path_1e-16_ohm_m2": 14.7, "lowest_plasma_frequency_eV": 4.45, "highest_plasma_frequency_eV": 5.11, "resistivity_times_mean_free_path_along_best_axis_1e-16_ohm_m2": 13.8, "resistivity_times_mean_free_path_along_worst_axis_1e-16_ohm_m2": 17.1}, "structure": {"origin_choice": 2, "cell": {"a": 4.085, "c": 10.056}, "sites": [["Y", "2c", 0.25, 0.25, 0.2445], ["Cu", "2a", 0.75, 0.25, 0], ["Cu", "2c", 0.25, 0.25, 0.6342], ["Ge", "2b", 0.75, 0.25, 0.5], ["Ge", "2c", 0.25, 0.25, 0.8676]], "relaxed_in": "r²SCAN", "starting_structure": "a calculated one from the Alexandria database"}, "ground_state": {"method": "r²SCAN", "program": "dft", "energy_above_hull_meV_per_atom": 47, "magnetic_order": "none"}, "notes_on_the_results": {"notes": ["The plasma frequency is 5.11 eV in the ab plane and 4.45 along c, with a root mean square of 4.90. On their own k-mesh, these sums have 0.34 states per eV and atom at the Fermi level.", "The resistivity times λ is 13.8 × 10⁻¹⁶ Ω m² in the ab plane and 17.1 along c, with a harmonic mean of 14.7.", "The remaining notes are on the crystal's structure and ground state.", "The crystal lies 47 meV per atom above another structure of this formula, one from the Materials Project in space group I4/mmm."]}, "run_times": {"this_property": ["r²SCAN single point with band energies (10 atoms, 256 k-points, bands at 56 k-points): 41 s on 4 vCPUs (Intel Xeon).", "r²SCAN single point with band energies, 14 runs (10 atoms, 256 k-points): from 7 s (bands at 315 k-points) to 33 s (bands at 1,311 k-points) on 16 vCPUs, summing to 4.3 min.", "BoltzTraP2, band interpolation and Boltzmann transport, 5 runs (10 atoms, 4 bands): from 5 s (56 irreducible k-points) to 35 s (1,989 irreducible k-points) on 4 vCPUs (AMD EPYC), summing to 66 s.", "BoltzTraP2, band interpolation and Boltzmann transport (10 atoms, 4 bands, 5,244 irreducible k-points): 2.6 min on 32 vCPUs (Intel Xeon).", "Together these used 2.7 vCPU-hours."]}}